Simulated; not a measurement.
{"film": "amorphous Ga–Zn oxide (Ga:Zn = 5:1)", "defect": "an oxygen vacancy", "method": "Plane-wave PAW DFT in VASP 6.6.1, with the potentials In_d, Ga_d_GW, Zn, O and H, at 450 eV, in a periodic amorphous cell of about 72 metal atoms, made self-consistent at the one k-point (¼, ¼, ¼). Each run begins with a rough one in PBEsol, which in a charged cell gives a BRMIX warning, as it starts from neutral atoms. Every run is a single point at a structure that r²SCAN relaxed in our DFT code, in a cell that a learned potential had quenched. A defect's structure is a minimum from a search about one site. It needn't be the lowest there, nor its charge the stable one. The cell has one defect for about 100 O, and a uniform background cancels any charge. Its O are matched to the perfect film's by the least movement, which also names any vacant site, and a distance from the defect is from the nearest of that site and its H. r²SCAN and LAK are meta-GGAs, and HSE06 is a screened hybrid. A hyperfine coupling, as ESR or ENDOR sees it, is between the cell's one unpaired electron and a nucleus, with the atoms at rest, scalar relativity and no spin–orbit coupling. It has an isotropic (Fermi contact) part and a dipolar one, and its principal values include both. The core's polarisation is included for O, and left out for the metals. The nuclear g-factors are 5.586 for ¹H, −0.758 for ¹⁷O, 1.231 for ¹¹⁵In, 1.344 for ⁶⁹Ga and 0.350 for ⁶⁷Zn, from PySCF's table. An atom's spin is that within its own sphere, so the atoms' spins add up to less than one, and H's small sphere holds only about 37% of a neutral H atom's. The spread is the share of the atoms over which the spin lies, by the participation ratio of their spins' sizes. The pattern's standard deviation is that in field of all the ESR lines together, resolved splittings included, from the couplings of all the cell's In, Ga and H, taken as those isotopes, over all directions, at a g of 2 and in a much greater field. It isn't one line's width, and where one nucleus gives most of it, ESR may see separate lines. In, Ga and Zn count as bonded to O within 2.65, 2.35 and 2.5 Å, and to H within 2.45, 2.2 and 2.25, and H to O within 1.3.", "film's_making": "The film is modelled by 8 cubic, periodic and stoichiometric cells of 174 atoms, with no surface and no hydrogen of their own. A learned potential cooled each from a melt, at 10 K/ps from 1,900 to 700 K, at no pressure. r²SCAN relaxed the cells to zero pressure, though a cube keeps a shear stress of about 1 GPa, and aged them: it put a vacancy (neutral, and +2) or a proton at each O, or a hydride beside each metal atom, relaxed, undid that and relaxed again, and kept any form that was over 0.04 eV lower with no O–O or metal–metal bond. A wider search can still find lower ones. A sputtered or ALD film isn't made so, and its structure may differ.", "known_errors": "Such a form is almost never the stable one, and many sites have none. Of about 2,100, 99% lay over the mean of the two neighbouring charges in HSE06, and a neutral H atom by 1.7 to 3.2 eV. In eight small radicals in r²SCAN, each element's largest principal values were on average within 3% of those of PySCF with all electrons. In another, whose spin lies in a p orbital of O, r²SCAN's isotropic part there was 50% too large, and HSE06's 4%. At a Zn with spin in its d shell, the core's term that is left out can exceed the isotropic coupling. In six defects' cells in r²SCAN, four k-points moved the largest isotropic coupling by at most 3%, though in three the gap closed, so a larger cell, which wasn't tried, might not hold the electron so. LAK's and HSE06's values are at r²SCAN's structure, and would differ at their own. No second code has repeated a film.", "lab_check": "Against the largest principal values at ten nuclei, of interstitial Zn in ZnSe, H in CaF₂, muonium in MgO and the radicals ZnH, GaO and InO, HSE06's median miss was 5%, with eight within 30%, which passes our bars of 15% and three quarters. r²SCAN's was 5%, and LAK's 6%. But the only Ga and In among them, in GaO and InO, were 46 and 68% too small in HSE06, 30 and 44% in r²SCAN, and 10 and 12% in LAK. We found no measured coupling of a vacancy, or in a film.", "series": "Hyperfine couplings: oxygen vacancies in amorphous Ga–Zn oxide (Ga:Zn = 5:1)", "cell": {"name": "cell 4, site 165", "atoms_with_no_defect": "Ga60 Zn12 O102", "side_Å": 12.78, "film's_density_g/cm³": 5.2}, "charge": "+1", "metals_about_the_vacant_site_in_the_perfect_film": "Ga3", "atoms_within_4_Å_of_the_defect_or_described_below,_by_their_numbers_in_this_cell,_xyz_in_Å": "the vacant site: 0.00 0.00 0.00; Ga 40: 0.10 -0.74 1.28; Ga 28: -1.37 1.26 0.08; O 75: -0.29 -2.01 -0.30; O 159: 1.93 -0.52 0.82; Ga 43: 2.02 0.43 -0.86; O 94: 0.99 0.83 -2.35; O 89: -2.73 0.01 0.22; O 162: 2.04 1.93 0.18; O 73: -1.43 2.15 -1.52; O 153: -0.63 0.30 2.95; O 110: -1.07 2.73 1.11; Ga 32: -1.37 -2.22 -1.78; O 95: 0.47 -2.30 2.16; Ga 33: 0.68 -3.46 0.49; O 79: -2.32 -0.87 -2.55; O 82: 3.29 -0.63 -1.63; Ga 0: -0.27 2.08 -3.08; Zn 69: 3.08 1.10 1.87; Ga 5: -3.59 -0.15 -1.43; Ga 8: 3.38 -1.86 1.26; Ga 14: -2.36 0.34 3.73", "electrons": "one more than O²⁻, OH⁻, H⁻ and H₂ need", "spin's_spread": {"r²SCAN": 0.046, "LAK": 0.046, "HSE06": 0.042}, "atom_with_the_most_spin_in_its_sphere": {"r²SCAN": "Ga 40", "LAK": "Ga 40", "HSE06": "Ga 40"}, "nuclei,_which_are_any_H_and_the_atoms_with_the_most_spin_or_contact_density": [{"nucleus": "⁶⁹Ga of atom 40", "neighbours": "O at 1.83, 1.90, 2.06 and 2.10 Å; nearest metal Ga at 2.76 Å", "from_the_defect_Å": 1.48, "in_the_perfect_film": "O at 1.82, 1.82, 1.84 and 1.89 Å; nearest metal Ga at 2.91 Å", "moved_from_there_Å": 0.52, "spin_in_s,_p_and_d": {"r²SCAN": "0.077 0.068 0.010", "LAK": "0.078 0.067 0.009", "HSE06": "0.080 0.071 0.012"}, "isotropic_coupling_MHz": {"r²SCAN": 1490, "LAK": 1504, "HSE06": 1527}, "principal_values_MHz": {"r²SCAN": [1442, 1445, 1584], "LAK": [1451, 1455, 1605], "HSE06": [1476, 1479, 1625]}}, {"nucleus": "⁶⁹Ga of atom 28", "neighbours": "O at 1.81, 1.83 and 1.86 Å; nearest metal Ga at 2.76 Å", "from_the_defect_Å": 1.86, "in_the_perfect_film": "O at 1.82, 1.83, 1.84 and 1.86 Å; nearest metal Ga at 3.04 Å", "moved_from_there_Å": 0.16, "spin_in_s,_p_and_d": {"r²SCAN": "0.050 0.077 0.017", "LAK": "0.049 0.077 0.016", "HSE06": "0.051 0.081 0.018"}, "isotropic_coupling_MHz": {"r²SCAN": 934, "LAK": 927, "HSE06": 947}, "principal_values_MHz": {"r²SCAN": [876, 882, 1044], "LAK": [867, 870, 1046], "HSE06": [887, 892, 1061]}}, {"nucleus": "¹⁷O of atom 89", "neighbours_(and_how_many_O_each_metal_has)": "Ga at 1.86 Å (3 O), Ga at 1.87 Å (4 O), Zn at 2.05 Å (4 O)", "from_the_defect_Å": 2.74, "in_the_perfect_film": "Ga at 1.84 Å (4 O), Ga at 1.86 Å (4 O), Zn at 1.99 Å (4 O)", "moved_from_there_Å": 0.12, "spin_in_s,_p_and_d": {"r²SCAN": "0.008 0.082 0.000", "LAK": "0.008 0.084 0.000", "HSE06": "0.008 0.078 0.000"}, "isotropic_coupling_MHz": {"r²SCAN": -66, "LAK": -70, "HSE06": -65}, "principal_values_MHz": {"r²SCAN": [-49, -50, -99], "LAK": [-54, -55, -102], "HSE06": [-49, -49, -97]}}, {"nucleus": "¹⁷O of atom 153", "neighbours_(and_how_many_O_each_metal_has)": "Ga at 1.89 Å (4 O), Ga at 1.90 Å (4 O), Ga at 2.10 Å (4 O)", "from_the_defect_Å": 3.03, "in_the_perfect_film": "Ga at 1.89 Å (4 O), Ga at 1.91 Å (4 O), Ga at 1.91 Å (4 O)", "moved_from_there_Å": 0.22, "spin_in_s,_p_and_d": {"r²SCAN": "0.009 0.059 0.000", "LAK": "0.009 0.061 0.000", "HSE06": "0.009 0.057 0.000"}, "isotropic_coupling_MHz": {"r²SCAN": -81, "LAK": -83, "HSE06": -81}, "principal_values_MHz": {"r²SCAN": [-69, -69, -104], "LAK": [-72, -72, -105], "HSE06": [-70, -70, -104]}}, {"nucleus": "⁶⁹Ga of atom 8", "neighbours": "O at 1.85, 1.92, 1.94, 2.01 and 2.02 Å; nearest metal Ga at 3.01 Å", "from_the_defect_Å": 4.06, "in_the_perfect_film": "O at 1.87, 1.92, 1.95, 1.96 and 2.00 Å; nearest metal Ga at 2.96 Å", "moved_from_there_Å": 0.11, "spin_in_s,_p_and_d": {"r²SCAN": "0.002 0.003 0.001", "LAK": "0.001 0.003 0.001", "HSE06": "0.001 0.003 0.001"}, "isotropic_coupling_MHz": {"r²SCAN": 30.0, "LAK": 26.4, "HSE06": 26.5}, "principal_values_MHz": {"r²SCAN": [27.5, 28.0, 34.5], "LAK": [23.8, 24.2, 31.2], "HSE06": [24.1, 24.5, 30.8]}}, {"nucleus": "⁶⁹Ga of atom 14", "neighbours": "O at 1.78, 1.84, 1.90 and 1.91 Å; nearest metal Ga at 2.92 Å", "from_the_defect_Å": 4.43, "in_the_perfect_film": "O at 1.78, 1.83, 1.90 and 1.91 Å; nearest metal Ga at 2.99 Å", "moved_from_there_Å": 0.13, "spin_in_s,_p_and_d": {"r²SCAN": "0.001 0.002 0.001", "LAK": "0.001 0.002 0.001", "HSE06": "0.001 0.002 0.001"}, "isotropic_coupling_MHz": {"r²SCAN": 22.1, "LAK": 17.4, "HSE06": 19.4}, "principal_values_MHz": {"r²SCAN": [20.0, 20.7, 25.6], "LAK": [15.3, 15.9, 21.0], "HSE06": [17.4, 18.0, 22.7]}}], "ESR_pattern's_standard_deviation_mT": {"whole": {"r²SCAN": 70.4, "LAK": 70.7, "HSE06": 71.9}, "without_the_nucleus_that_adds_most": {"r²SCAN": 37.5, "LAK": 37.2, "HSE06": 38.0}}, "run_times": ["r²SCAN single point with spin, and hyperfine couplings, in VASP (173 atoms): 1,567 s on 16 vCPUs (AMD EPYC).", "LAK single point with spin, and hyperfine couplings, in VASP (173 atoms): 2,311 s on 16 vCPUs (AMD EPYC).", "HSE06 single point with spin, and hyperfine couplings, in VASP (173 atoms): 4,634 s on 32 vCPUs (AMD EPYC)."]}